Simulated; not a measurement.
{"formula": "BaAg2RuF8", "space_group": "P2/m", "property": "effective masses", "method": {"name": "r²SCAN without spin–orbit coupling or phonons, as the bare bands' conductivity masses, averaged over each edge's carriers at 300 K", "program": "The DFT code and BoltzTraP2 26.3.1", "known_error": "We have no test on magnets or on bands as narrow as its electrons' and holes', whose masses depend strongly on the functional, and whose real carriers often hop as small polarons."}, "notes": ["A carrier's mass is the harmonic mean over directions.", "The distance to the next band is the least at one k-point, among the states within 0.1 eV of the edge.", "The moments are held in their order, which a real crystal may have lost at 300 K. Another order, even of nearly the same energy, can halve or double a heavy mass.", "Values are capped at 50 mₑ. A heavier mass is only rough, and the interpolation's noise can make it far too light.", "The remaining notes are on the crystal's structure and ground state.", "r²SCAN can choose the wrong magnetic order, or give one to a crystal that really has none."], "caution": "Some of these results are doubtful; see the notes after them.", "structure": {"cell": {"a": 4.468, "b": 7.69, "c": 5.519, "beta": 95.63}, "sites": [["Ag", "2i", 0, 0.253, 0], ["Ba", "1g", 0.5, 0, 0.5], ["Ru", "1h", 0.5, 0.5, 0.5], ["F", "2m", 0.0216, 0, 0.7555], ["F", "2n", 0.1402, 0.5, 0.2875], ["F", "4o", 0.3828, 0.3112, 0.7094]], "relaxed_in": "r²SCAN", "starting_structure": "a calculated one from the Alexandria database"}, "values": {"electron_mass_mₑ": "over 50", "electron_masses_by_direction_mₑ": {"along c": 26, "along b": "over 50", "normal to the bc plane": "over 50"}, "electron_density_of_states_mass_mₑ": 20, "effective_density_of_conduction_states_at_300_K_per_cm3": 2.2e+21, "distance_to_the_next_conduction_band_of_its_spin_eV": 0.05, "hole_mass_mₑ": 46, "hole_masses_by_direction_mₑ": {"at 2° from c": 18, "along b": "over 50", "at 2° from the normal to the bc plane": "over 50"}, "hole_density_of_states_mass_mₑ": 18, "effective_density_of_valence_states_at_300_K_per_cm3": 1.9e+21, "distance_to_the_next_valence_band_of_its_spin_eV": 0.32}, "ground_state": {"method": "r²SCAN", "program": "dft", "energy_above_hull_meV_per_atom": 63, "magnetic_order": "antiferromagnetic", "kind_of_order_is_decided_in_this_method": false}, "notes_on_the_results": {"notes": ["Electrons: 26.3 mₑ along c, 98 along b and 220 normal to the bc plane, with a harmonic mean of 57. Their density-of-states mass, with all bands and valleys, is 20.0 mₑ. At the edge's own wavevector, the next band of its spin lies 0.08 eV higher. Among the states within 0.1 eV of the edge, that vertical distance falls to about 0.05 eV.", "Holes: 17.5 mₑ at 2° from c, 230 along b and 310 at 2° from the normal to the bc plane, with a harmonic mean of 46.5. Their density-of-states mass, with all bands and valleys, is 18.2 mₑ. At the edge's own wavevector, the next band of its spin lies 0.37 eV lower. Among the states within 0.1 eV of the edge, that vertical distance falls to about 0.32 eV.", "The gap of these bands, 0.76 eV, is well under HSE06's, 2.45, so their edges may be other states than the real ones, or have other shapes.", "The magnetic cell is twice as large as the crystal's primitive cell. That folds the bands, so the next band can be the same one, brought from another wavevector.", "The remaining notes are on the crystal's structure and ground state.", "The magnetic order is undecided, since the lowest states are too close to rank with confidence.", "The gap depends on the order: in r²SCAN and on the same k-points, another state, with a net moment of 2.0 μB per formula unit, has a gap that is 0.18 eV narrower.", "Without a U, the gap in r²SCAN of a compound with moments on an open d shell can be several times too narrow.", "The ground state leaves out spin–orbit coupling, which is strong on Ru, and can change or remove the moments, and with them the order and any gap."]}, "run_times": {"this_property": ["r²SCAN single point with band energies, 5 runs (24 atoms, 112 k-points, spin-polarised): from 39 s (bands at 1 k-point) to 89 s (bands at 320 k-points) on 16 vCPUs (AMD EPYC), summing to 4.8 min.", "BoltzTraP2, band interpolation and Boltzmann transport (24 atoms, 10 bands, 53 irreducible k-points): 6 s on 4 vCPUs (AMD EPYC).", "Together these used 78 vCPU-minutes."]}}